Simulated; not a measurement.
{"title": "MeOH adding across the Si–N back bond (to *NH) of (*N)₂(*NH)SiF, on β-Si₃N₄(0001) with 6.0 NH₂ and 6.0 NH per nm²", "sort": "addition across a back bond", "process": "chemical etching, by neutral molecules or atoms in a vacuum, with no ions, light or solvent", "equation": "(*N)₂(*NH)SiF + MeOH(g) → (*N)₂SiF(OCH₃)···*NH₂", "notation": "A star marks an atom that is bound to the rest of the solid, a dot a dangling bond, and (g) one molecule or atom in the gas.", "surface": "β-Si₃N₄(0001) with 6.0 NH₂ and 6.0 NH per nm². On the reacting Si atom, F took the place of NH₂.", "molecules": ["MeOH, methanol"], "series": [{"series": "A molecule breaks one of a surface atom's bonds (the proton's relay: none; the surface: β-Si₃N₄(0001) with 6.0 NH₂ and 6.0 NH per nm²; the site: 1; the bond: to *NH (a back bond); the atom's end groups: F; the atom's bonds to the solid: 3)", "what_changes": "the etchant", "here": "MeOH"}, {"series": "A molecule breaks one of a surface atom's bonds (the etchant: MeOH; the proton's relay: none; the atom's end groups: F; the atom's bonds to the solid: 3; the kind of bond: one to the solid)", "what_changes": "the surface and its site", "here": "β-Si₃N₄(0001) with 6.0 NH₂ and 6.0 NH per nm²; site 1; (*N)₂(*NH)SiF; bond to *NH (a back bond)"}, {"series": "A molecule breaks one of a surface atom's bonds (the etchant: MeOH; the proton's relay: none; the surface: β-Si₃N₄(0001) with 6.0 NH₂ and 6.0 NH per nm²; the site: 1; the atom's end groups at first: F; the kind of bond: one to the solid; the earlier steps' gas: HF)", "what_changes": "the number of earlier steps on that atom", "here": "0, (*N)₂(*NH)SiF, bond to *NH (a back bond)"}], "method": {"slab": "The slab was cut from the bulk crystal, with five atomic planes. Its lowest layers are held at the bulk's places, and their cut bonds are capped with H. Its top was annealed with the learned potential PET-MAD-S 1.6, and r²SCAN+rVV10 then chose among several forms. For this record DFT relaxed all but the 60 held atoms of the slab's 157 (Si₄₅N₆₈H₄₃F), in a periodic cell of 13.16 by 13.16 Å at 120° (1.50 nm²) that is 25 Å high.", "dft": "Plane-wave PAW DFT, with a cutoff of 570 eV (around which the plane waves fade out), the Γ point alone, Gaussian smearing of 0.01 eV and a dipole correction. Each gas is one molecule in a box, at the same cutoff. Structures were converged on r²SCAN+rVV10's own forces, to 0.03 eV/Å unless a doubt says otherwise, by our optimiser, in which a learned potential only chooses the next point. Each energy is then a single point with a search for lower electronic states, magnetic ones included. The values in HSE06-D3(BJ), rev-vdW-DF2, RPBE and ωB97M-V are such single points on r²SCAN+rVV10's structures, and not those methods' own minima or saddles. RPBE has no dispersion term, so can put a state that dispersion binds, as it does a large adsorbed molecule, far too high.", "search": "Paths were searched with the potential PET-MAD (PET-MAD-S 1.6, learned from r²SCAN without spin), with D3(BJ) added. From 1 choice of reacting atoms it relaxed 167 poses with the bonds half made, tried to climb from 17 of them to saddles, and drove the bonds from 16 other starts, and found 32 paths, repeats included. 6 of the lowest paths were then tried in DFT. The record gives one that runs downhill from the gas if there is one, and otherwise the lowest, preferring those without side reactions. Each saddle has a negative curvature in DFT, and was followed down on both sides. A lower path, or another reaction altogether, may exist. Any barrier between the gas and the path's start wasn't searched for in DFT. Beside those counts, a second search from 31 new starts, with another learned potential, offered DFT one further path. The lowest product was also sought by a second search, from new starts.", "clusters": "A value “on a cluster” is the slab's in ωB97M-V, plus the named method's less ωB97M-V's on CH12FN3OSi2, which is cut from each structure around the reacting atoms, with H on its 7 cut bonds. A gas is its own cluster. Those runs are the DFT code's, all-electron and scalar-relativistic, with the functionals in x2c-TZVPPall with added diffuse functions, and with no counterpoise correction. CCSD(T) is on restricted Hartree–Fock orbitals, with a frozen core and frozen natural orbitals, in x2c-TZVPPall, and MP2 adds the step to x2c-QZVPPall with diffuse functions, without extrapolating. Whatever the cluster leaves out, such as most of a molecule's binding by dispersion, stays the hybrid's. As a test of the cut, the change from r²SCAN+rVV10 to ωB97M-V in the barrier differs by 0.00 eV between cluster and slab, or 0% of that value.", "zero_point_terms": "They are harmonic, from the vibrations of 13 atoms at and around the reacting bonds, with all the others held.", "warnings": "The optimiser's points go through the program's interface for dynamics, which can warn of a trajectory's energy whenever the search jumps to an unrelated structure. A real change of electronic state at a given structure shows against its single point, and is then listed as a doubt."}, "known_errors": ["Where 17 saddles from the same search were set against experiments, mostly for small molecules on silicon and metals, r²SCAN+rVV10's energy from the gas was off by 0.38 eV on average (70% of their mean size), and too low in 16. Against seven measured activation energies of eliminations from silanes, halodisilanes and germanes in the gas, r²SCAN+rVV10 with zero-point terms was off by 0.18 eV on average (8%), and missed our mark on the changes between like reactions (0.28 eV off, or about 100% of their mean size). On those molecules ωB97M-V (7%) and CCSD(T) (5%) met our marks. The highest step of one atom's removal didn't predict the measured activation energies of eight whole etches of Si and SiO₂, and missed our mark. Three of those, all by halogens or their atoms, had a stage for which no path to a stable product was found, and the other five were off by 0.8 eV on average (about 80%).", "In a random 44 steps with a whole barrier, a harder search from another seed moved that by a mean 0.04 eV (3%), and lowered no highest saddle by over 0.05 eV, but in two it found only a barrier 0.3 or 0.5 eV (5 or 48%) higher. Of eight with a partial or stray path, it lowered one by 1.05 eV (75% of those barriers' mean). Of 11 with no barrier, it gave a saddle in one. ", "Energies are electronic ones, extrapolated to no smearing, with no zero-point, thermal or entropy terms and no spin–orbit coupling. They hold for this slab and coverage, and the slab's size wasn't varied for this case."], "doubts": ["The crystal's own narrow channels run straight through the slab, to its held back."], "reacting_bonds": {"mechanism_searched": "The reacting Si atom gains OCH₃, and its N gains H. The learned potential found no product in which those two stay apart, so they may keep a dative bond (···).", "site_and_mechanism": "directly", "bonds_to_form": ["Si85–O159", "N99–H163"], "bonds_to_break": ["O159–H163"], "bonds_free_to_break_or_stay": ["Si85–N99"]}, "outcome": "One saddle was found on the path.", "values": [{"quantity": "barrier", "definition": "The energy of the saddle less that of the adsorbed complex. The path itself starts 0.10 eV above the latter, and no barrier between those two was calculated.", "eV": {"r²SCAN+rVV10": 1.88, "CCSD(T) on a cluster": 2.07, "HSE06-D3(BJ)": 1.98, "rev-vdW-DF2": 1.84, "RPBE": 2.24, "ωB97M-V": 2.03}, "agreement": "The slab's 4 methods with dispersion span 0.19 eV, or 10% of r²SCAN+rVV10's value.", "zero_point_term_to_add_eV": {"r²SCAN+rVV10": -0.11}}, {"quantity": "saddle's energy from the gas", "definition": "The energy of the saddle less that of the reactants apart. It's negative where the saddle lies below the gas's level.", "eV": {"r²SCAN+rVV10": 1.37, "CCSD(T) on a cluster": 1.6, "HSE06-D3(BJ)": 1.51, "rev-vdW-DF2": 1.39, "RPBE": 2.18, "ωB97M-V": 1.55}, "agreement": "The slab's 4 methods with dispersion agree on the sign, and span 0.18 eV, or 13% of r²SCAN+rVV10's value. RPBE, without dispersion, has the same sign as r²SCAN+rVV10.", "zero_point_term_to_add_eV": {"r²SCAN+rVV10": -0.06}}, {"quantity": "reverse barrier", "definition": "The energy of the saddle less that of the path's end.", "eV": {"r²SCAN+rVV10": 0.8, "CCSD(T) on a cluster": 0.92, "HSE06-D3(BJ)": 0.82, "rev-vdW-DF2": 0.74, "RPBE": 0.7, "ωB97M-V": 0.89}, "agreement": "The slab's 4 methods with dispersion span 0.15 eV, or 19% of r²SCAN+rVV10's value.", "zero_point_term_to_add_eV": {"r²SCAN+rVV10": -0.15}}, {"quantity": "adsorption energy", "definition": "The energy of the adsorbed complex less that of the reactants apart. It's negative where the gas binds, before it reacts. Only places near the reacting sites were searched.", "eV": {"r²SCAN+rVV10": -0.5, "CCSD(T) on a cluster": -0.47, "HSE06-D3(BJ)": -0.47, "rev-vdW-DF2": -0.45, "RPBE": -0.07, "ωB97M-V": -0.48}, "agreement": "The slab's 4 methods with dispersion agree on the sign, and span 0.05 eV, or 10% of r²SCAN+rVV10's value. RPBE, without dispersion, has the same sign as r²SCAN+rVV10.", "zero_point_term_to_add_eV": {"r²SCAN+rVV10": 0.05}}, {"quantity": "reaction energy", "definition": "The energy of the path's end less that of the reactants apart. It's negative where the step releases energy. The product is the minimum in which this path ends, and may not be the lowest.", "eV": {"r²SCAN+rVV10": 0.58, "CCSD(T) on a cluster": 0.68, "HSE06-D3(BJ)": 0.69, "rev-vdW-DF2": 0.65, "RPBE": 1.47, "ωB97M-V": 0.66}, "agreement": "The slab's 4 methods with dispersion agree on the sign, and span 0.11 eV, or 19% of r²SCAN+rVV10's value. RPBE, without dispersion, has the same sign as r²SCAN+rVV10.", "zero_point_term_to_add_eV": {"r²SCAN+rVV10": 0.1}}], "rate_constants": {"about": "log₁₀ of rates in s⁻¹ over one saddle at one site, by harmonic transition-state theory. Each takes its method's energies, and r²SCAN+rVV10's quantum vibrations of the atoms that the zero-point terms cover, with those under 50 cm⁻¹ raised to that. The spread is that of the methods with dispersion. It isn't the whole error, since tunnelling, other paths, anharmonic motion and the other atoms' entropy are left out. None is given where a barrier is too low for the theory, or from a molecule that the method binds by under 3kT. They haven't been checked against measurements, and aren't rates of growth or etching.", "tables": [{"of": "From the gas over the saddle. It's for a free site and an ideal gas at 1 Torr, and holds while adsorbed molecules mostly desorb again. None is given where they would mostly fill the site.", "rates": [{"celsius": 25, "log10_per_second": {"r²SCAN+rVV10": -21.4, "CCSD(T) on a cluster": -25.2, "HSE06-D3(BJ)": -23.7, "rev-vdW-DF2": -21.6, "RPBE": -35.0, "ωB97M-V": -24.4}, "spread_in_decades": 3.8}, {"celsius": 250, "log10_per_second": {"r²SCAN+rVV10": -11.8, "CCSD(T) on a cluster": -14.0, "HSE06-D3(BJ)": -13.1, "rev-vdW-DF2": -11.9, "RPBE": -19.5, "ωB97M-V": -13.5}, "spread_in_decades": 2.2}, {"celsius": 600, "log10_per_second": {"r²SCAN+rVV10": -6.5, "CCSD(T) on a cluster": -7.8, "HSE06-D3(BJ)": -7.2, "rev-vdW-DF2": -6.5, "RPBE": -11.1, "ωB97M-V": -7.5}, "spread_in_decades": 1.3}]}, {"of": "From the adsorbed complex over the saddle. The molecule can desorb instead, so this doesn't rank gases by how readily they react.", "rates": [{"celsius": 25, "log10_per_second": {"r²SCAN+rVV10": -18.2, "CCSD(T) on a cluster": -21.5, "HSE06-D3(BJ)": -19.9, "rev-vdW-DF2": -17.5, "RPBE": null, "ωB97M-V": -20.8}, "spread_in_decades": 4.0}, {"celsius": 250, "log10_per_second": {"r²SCAN+rVV10": -5.4, "CCSD(T) on a cluster": -7.2, "HSE06-D3(BJ)": -6.4, "rev-vdW-DF2": -5.0, "RPBE": null, "ωB97M-V": -6.8}, "spread_in_decades": 2.2}, {"celsius": 600, "log10_per_second": {"r²SCAN+rVV10": 1.4, "CCSD(T) on a cluster": 0.3, "HSE06-D3(BJ)": 0.8, "rev-vdW-DF2": 1.6, "RPBE": null, "ωB97M-V": 0.5}, "spread_in_decades": 1.3}]}, {"of": "Backwards from the path's end over the saddle.", "rates": [{"celsius": 25, "log10_per_second": {"r²SCAN+rVV10": 2.2, "CCSD(T) on a cluster": 0.1, "HSE06-D3(BJ)": 1.9, "rev-vdW-DF2": 3.1, "RPBE": 3.8, "ωB97M-V": 0.6}, "spread_in_decades": 3.0}, {"celsius": 250, "log10_per_second": {"r²SCAN+rVV10": 7.2, "CCSD(T) on a cluster": 6.0, "HSE06-D3(BJ)": 7.0, "rev-vdW-DF2": 7.7, "RPBE": 8.1, "ωB97M-V": 6.3}, "spread_in_decades": 1.7}, {"celsius": 600, "log10_per_second": {"r²SCAN+rVV10": 9.8, "CCSD(T) on a cluster": 9.1, "HSE06-D3(BJ)": 9.7, "rev-vdW-DF2": 10.2, "RPBE": 10.4, "ωB97M-V": 9.3}, "spread_in_decades": 1.1}]}]}, "notes": ["A separate search over sites and conformers found no product of this equation alone that lies more than 0.05 eV below this path's."], "states": {"about": "All of these are r²SCAN+rVV10's, unless a key names another method. An atom's number is its place in the cell, and a bonded neighbour is any atom within about 1.3 times the sum of the covalent radii, which at a saddle can be a mere contact. Energies count from the surface before the step, with any arriving gas far away. An imaginary wavenumber is from DFT's curvature along a direction that the optimiser's model gave, so its size is a lower limit. Stiff vibrations are the harmonic ones above 1300 cm⁻¹, of the atoms around the reacting bonds alone. A slab's gap and edges are those of the whole thin slab at its k-points, surface states and underside included, so they aren't the material's own. Where a molecule has no bound empty level, its LUMO is a state of its box. The dipole is the whole cell's, and is positive where its positive end is on top.", "in_order": [{"state": "the surface before the step", "is": "a minimum", "lengths_Å": {"Si85–N99": 1.7}, "stiff_vibrations_per_cm": [3405], "bonded_neighbours_Å": {"Si85": "F157 1.61, N99 1.70, N94 1.71, N79 1.72", "N99": "H132 1.02, Si85 1.70, Si72 1.72"}, "bader_charges_e": {"Si85": 3.26, "N99": -2.03}, "gap_eV": {"r²SCAN+rVV10": 3.89, "HSE06-D3(BJ)": 4.37}, "band_edges_from_the_vacuum_eV": {"r²SCAN+rVV10": {"highest_filled": -4.42, "lowest_empty": -0.54}, "HSE06-D3(BJ)": {"highest_filled": -5.02, "lowest_empty": -0.65}}, "dipole_e_Å": 0.61, "angles_deg": {"Si85–N99–Si72": 126}}, {"state": "the arriving gas", "is": "a molecule of CH₄O", "lengths_Å": {"O159–H163": 0.96}, "stiff_vibrations_per_cm": [1376, 1476, 1495, 1508, 2987, 3036, 3113, 3831], "bonded_neighbours_Å": {"O159": "H163 0.96, C158 1.42", "H163": "O159 0.96"}, "bader_charges_e": {"O159": -1.11, "H163": 0.56}, "homo_lumo_gap_eV": {"r²SCAN+rVV10": 6.43, "HSE06-D3(BJ)": 7.07}}, {"state": "the adsorbed complex", "is": "a minimum off the path, the lowest that was found with the gas whole, which may lie at another site", "energy_eV": -0.5, "lengths_Å": {"O159–H163": 0.97, "H163–N94": 2.17, "O159–H143": 2.16}, "bonded_neighbours_Å": {"N94": "Si85 1.72, Si88 1.74, Si91 1.74", "H143": "N139 1.01", "O159": "H163 0.97, C158 1.42", "H163": "O159 0.97"}, "bader_charges_e": {"N94": -2.4, "H143": 0.42, "O159": -1.16, "H163": 0.58, "sum over the atoms from the gas": -0.02}, "gap_eV": {"r²SCAN+rVV10": 3.96, "HSE06-D3(BJ)": 4.45}, "dipole_e_Å": 0.5}, {"state": "the path's start", "is": "a minimum", "energy_eV": -0.4, "lengths_Å": {"Si85–O159": 3.49, "N99–H163": 2.99, "O159–H163": 0.97, "Si85–N99": 1.69}}, {"state": "the saddle", "is": "a saddle", "energy_eV": 1.37, "lengths_Å": {"Si85–O159": 2.14, "N99–H163": 1.24, "O159–H163": 1.23, "Si85–N99": 1.83}, "angles_deg": {"H163–O159–Si85": 68, "N99–Si85–O159": 69, "O159–H163–N99": 131, "Si85–N99–H163": 81}, "imaginary_wavenumber_per_cm": 1074, "bonded_neighbours_Å": {"Si85": "F157 1.64, N94 1.72, N79 1.76, N99 1.83, O159 2.14", "N99": "H132 1.03, H163 1.24, Si72 1.74, Si85 1.83", "O159": "H163 1.23, C158 1.41, Si85 2.14", "H163": "O159 1.23, N99 1.24"}, "bader_charges_e": {"Si85": 3.24, "N99": -1.91, "O159": -1.26, "H163": 0.55, "sum over the atoms from the gas": -0.16}, "gap_eV": {"r²SCAN+rVV10": 3.86, "HSE06-D3(BJ)": 4.35}, "dipole_e_Å": 0.61}, {"state": "the path's end", "is": "a minimum", "energy_eV": 0.58, "lengths_Å": {"Si85–O159": 1.74, "N99–H163": 1.02, "O159–H163": 1.94, "Si85–N99": 1.93}, "bonded_neighbours_Å": {"Si85": "F157 1.67, O159 1.74, N94 1.77, N79 1.80, N99 1.93", "N99": "H163 1.02, H132 1.04, Si72 1.75, Si85 1.93", "O159": "C158 1.41, Si85 1.74", "H163": "N99 1.02"}, "bader_charges_e": {"Si85": 3.26, "N99": -1.74, "O159": -1.38, "H163": 0.45, "sum over the atoms from the gas": -0.39}, "gap_eV": {"r²SCAN+rVV10": 3.76, "HSE06-D3(BJ)": 4.25}, "dipole_e_Å": 0.68}]}, "structures": {"about": "Positions in Å of the reacting groups and the atoms that hold them, with the vacuum along +z. The minima and saddles are r²SCAN+rVV10's. The slab is periodic in its plane, so two bonded atoms may be printed a cell apart.", "the path's start": "Si72 -1.16 2.40 11.56; N79 1.98 1.39 11.53; Si85 1.54 2.24 12.94; N94 2.19 3.80 13.17; N99 -0.14 2.38 12.95; H132 -0.49 3.05 13.64; F157 2.04 1.40 14.25; C158 -0.11 1.39 17.23; O159 0.27 2.28 16.19; H160 -0.95 1.84 17.76; H161 -0.43 0.42 16.84; H162 0.71 1.23 17.95; H163 0.97 1.87 15.68", "the saddle": "Si72 -1.18 2.40 11.53; N79 1.94 1.38 11.58; Si85 1.64 2.16 13.13; N94 2.22 3.77 13.21; N99 -0.16 2.43 12.93; H132 -0.39 3.29 13.45; F157 2.72 1.29 14.01; C158 0.89 0.76 15.88; O159 0.58 1.77 14.95; H160 0.03 0.57 16.53; H161 1.17 -0.18 15.38; H162 1.73 1.07 16.50; H163 -0.17 1.76 13.98", "the path's end": "Si72 -1.21 2.44 11.48; N79 1.88 1.36 11.62; Si85 1.62 2.04 13.27; N94 2.20 3.70 13.23; N99 -0.22 2.51 12.92; H132 -0.38 3.41 13.40; F157 2.96 1.28 13.92; C158 1.42 0.94 15.85; O159 0.81 1.51 14.72; H160 0.65 0.84 16.63; H161 1.82 -0.06 15.63; H162 2.23 1.55 16.24; H163 -0.72 1.91 13.58"}, "run_times": ["r²SCAN+rVV10 relaxation, with the learned potential PET-MAD choosing the steps, 9 runs (157 to 163 atoms): 33 to 214 s each on 16 vCPUs (AMD EPYC, Intel Xeon, Intel Xeon 6975P-C).", "r²SCAN+rVV10 single point, with a search for lower electronic states, 12 runs (157 to 163 atoms): 53 to 191 s each on 16 vCPUs (AMD EPYC, Intel Xeon, Intel Xeon 6975P-C).", "search for the lowest product with the learned potential PET-MAD and D3(BJ), 2 runs (163 atoms): 630 to 801 s each on 16 vCPUs (AMD EPYC).", "search for the step's paths with the learned potential PET-MAD and D3(BJ) (163 atoms): 3,682 s on 16 vCPUs (AMD EPYC).", "starts for a second search with the learned potential PET-MAD and D3(BJ) (163 atoms): 528 s on 8 vCPUs (AMD EPYC).", "searches for saddles and their ends with a learned potential, and not DFT (163 atoms): 143 s on one shared H100.", "single points on a second search's paths with the learned potential PET-MAD and D3(BJ) (163 atoms): 48 s on 4 vCPUs (AMD EPYC).", "r²SCAN+rVV10 relaxation of a molecule in the DFT code, with the learned potential PET-MAD choosing the steps (6 atoms): 18 s on 8 vCPUs (AMD EPYC).", "r²SCAN+rVV10 single point of a molecule in the DFT code, with a search for lower electronic states (6 atoms): 15 s on 8 vCPUs (AMD EPYC).", "r²SCAN+rVV10 search for saddles and their ends in the DFT code, with the learned potential PET-MAD choosing the steps (163 atoms): 1,941 s on 16 vCPUs (Intel Xeon 6975P-C).", "first guesses at the step's saddles with the learned potential PET-MAD and D3(BJ) (163 atoms): 693 s on 16 vCPUs (AMD EPYC).", "relaxations with a learned potential, and not DFT (163 atoms): 51 s on one shared H100.", "checks of the proposed structures with the learned potential PET-MAD and D3(BJ) (163 atoms): 23 s on 8 vCPUs (Intel Xeon).", "rev-vdW-DF2 single point of a molecule in the DFT code, with a search for lower electronic states (6 atoms): 17 s on 8 vCPUs (AMD EPYC).", "RPBE single point of a molecule in the DFT code, with a search for lower electronic states (6 atoms): 9 s on 8 vCPUs (AMD EPYC).", "HSE06-D3(BJ) single point of a molecule in the DFT code, with a search for lower electronic states (6 atoms): 15 s on 8 vCPUs (AMD EPYC).", "ωB97M-V single point of a molecule in the DFT code, with a search for lower electronic states (6 atoms): 35 s on 8 vCPUs (AMD EPYC).", "rev-vdW-DF2 single point, with a search for lower electronic states (157 atoms): 33 s on 16 vCPUs (AMD EPYC).", "RPBE single point, with a search for lower electronic states (157 atoms): 29 s on 16 vCPUs (AMD EPYC).", "HSE06-D3(BJ) single point, with a search for lower electronic states (157 atoms): 17 s on one H200.", "ωB97M-V single point, with a search for lower electronic states (157 atoms): 29 s on one H200.", "rev-vdW-DF2 single points on 3 structures in the DFT code, with a search for lower electronic states (163 atoms): 253 s on 16 vCPUs (Intel Xeon).", "RPBE single points on 3 structures in the DFT code, with a search for lower electronic states (163 atoms): 363 s on 16 vCPUs (Intel Xeon).", "HSE06-D3(BJ) single points on 3 structures in the DFT code, with a search for lower electronic states (163 atoms): 2,747 s on 16 vCPUs (Intel Xeon).", "ωB97M-V single points on 3 structures in the DFT code, with a search for lower electronic states (163 atoms): 2,716 s on 16 vCPUs (Intel Xeon).", "r²SCAN+rVV10 force constants by finite differences in the DFT code, 4 runs (157 to 163 atoms): 284 to 1,790 s each on 16 vCPUs (AMD EPYC, Intel Xeon).", "r²SCAN+rVV10 force constants by finite differences in the DFT code (6 atoms): 81 s on 8 vCPUs (AMD EPYC).", "single points of a molecule or a capped cluster in HSE06-D3(BJ), ωB97M-V, r²SCAN+rVV10, in a triple-zeta basis, in the DFT code, 5 runs (6 to 20 atoms): 5 to 15 s each on 8 vCPUs (AMD EPYC).", "CCSD(T) of a molecule or a capped cluster in a triple-zeta basis, with MP2 in a quadruple-zeta one, in the DFT code, 4 runs (14 to 20 atoms): 20 to 151 s each on 16 vCPUs (AMD EPYC, Intel Xeon, Intel Xeon 6975P-C).", "CCSD(T) of a molecule or a capped cluster in a triple-zeta basis, with MP2 in a quadruple-zeta one, in the DFT code (6 atoms): 6 s on 8 vCPUs (AMD EPYC)."]}